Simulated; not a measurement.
{"material": "amorphous SiO₂/largely crystalline HfO₂ with an oxide layer of 75% Sm and 25% Ti", "family": "dipole layers between amorphous silica and largely crystalline hafnia", "design": {"dopant": "Ti", "codopant": "Sm", "share": 75}, "added_cations_1e14_per_cm2": {"Sm": 5.44, "Ti": 1.81}, "method": "Learned potentials made this structure. NEP89 quenched the two films, and PET-MAD relaxed them, and then, with every mass set to 25 u, melted the middle of the stack at 5000 K, held it at 3200 K for 4.5 ps, cooled it to 1400 K in 9 ps and then to 100 K, and relaxed it. r²SCAN in our DFT code at 500 eV (PAW, Γ point, dipole correction) then relaxed it for up to 12 steps, towards 0.12 eV/Å. Atoms tagged 0 stayed where the potentials put them, and those tagged 2 moved as one body. The undoped stacks' and crystalline oxides' values were calculated beforehand in our DFT code, with the same PAW files. A threshold shift is the vacuum step of a blank, which is the same stack with a layer of HfO₂, less this stack's. The learned potential is poor for open 4f shells, so it melted Y in place of Sm, and only the DFT relaxation tells the two apart. There Sm is trivalent, with its 4f electrons held in the core, so their levels are left out of the gap.", "check_against_measurements": "This method missed its check: for six elements, differences between mean shifts were 0.32 V off, where 0.25 was allowed and predicting no change gives 0.44. That supports a large change's direction, and not its size. The other quantities are unchecked. No measured shift was compared for Sm. Measured with Ti alone, in other stacks: about +0.25 V for 1 nm of its oxide (Maeng et al., Applied Physics Letters 96, 082905, 2010).", "limits": "There is no silicon channel, gate metal or fixed charge, and the layer was put at the interface by hand. The potentials have no explicit long-range electrostatics. PET-MAD's energies favour large dipoles more than r²SCAN's do, so it probably exaggerates differences between layers. The slab's free faces can set its gap. The melt's height is fixed by an assumed volume for each oxide, which the added thickness mostly repeats.", "note": "This is one small glass. Its step scatters from glass to glass by 0.6 to 1.2 V, depending on the layer, so only the mean of many is a prediction. A state's shares are as our DFT code divides it among the atoms, and another division would give other shares.", "caution": "Some of these results are doubtful; see the notes after them.", "zero_of_the_shifts": "The blank only adds HfO₂ to HfO₂, which should shift nothing, yet its vacuum step lies 0.26 ± 0.05 V from that of the stack with no layer, for an unknown cause. So the zero of these shifts is unsure by about that much, and those from the blank were mostly more negative than the measured ones.", "threshold_shift_of_all_cells_V": {"mean": -0.375, "standard_error": 0.073, "cells": 128, "mean_from_the_stack_with_no_layer": -0.11}, "r2SCAN": {"vacuum_step_hafnia_less_silica_eV": -0.896, "slab_gap_eV": 3.321, "highest_filled_state_shares": {"Si": 0.0, "O": 0.95, "Hf": 0.04, "Ti": 0.0, "Sm": 0.01}, "lowest_empty_state_shares": {"Si": 0.02, "O": 0.23, "Hf": 0.0, "Ti": 0.75, "Sm": 0.01}, "threshold_shift_V": -1.021, "largest_force_left_eV_per_angstrom": 0.113, "dopants": {"Sm": {"effective_coordination_number": 5.2, "oxygen_bond_angstrom": 2.309, "share_of_its_oxygens_on_Si": 0.44, "share_of_its_oxygens_on_Hf": 0.48}, "Ti": {"effective_coordination_number": 3.92, "oxygen_bond_angstrom": 1.855, "share_of_its_oxygens_on_Si": 0.3, "share_of_its_oxygens_on_Hf": 0.5}}, "Si_O_Si_bridges": 42, "oxygens_on_one_Si": 12, "O_O_bonds": 0}, "structure_from_the_learned_potentials": {"cell_angstrom": [10.5, 10.5, 29.0], "elements": "Si Si O O Si O Si O O O O O Si O O O Si O O O O Si O O Si O O O O O Si O O O O O O Si O O Si O O O Si O O O O O O Si O Si O O O Si O Si Si O Si Si Si Si Si O Si O Si O O O O Hf O Hf O O Hf O O Hf Hf Hf O Hf Hf O Hf O O O O O O O O Hf Hf O O O Hf Hf O Hf O O O O O Hf O O Hf Hf O O O Hf O O O O O Hf O O O Hf Hf O O O O Hf Hf Hf O O O O Ti Sm O Sm O O O O O O O Ti O Sm O Sm O O Sm O Sm", "tags": "111011001010100101001111001110011000111011100111001000000111101000000110222122221111121121111222212122212212221121122211112111211122212211212121111111111111111111111", "positions_angstrom": [[0.13, 8.864, 10.432], [2.331, 5.558, 12.952], [9.722, 7.606, 9.892], [8.092, 8.083, 7.703], [0.242, 2.957, 8.978], [2.28, 7.518, 16.329], [3.524, 4.917, 7.728], [3.116, 3.634, 6.784], [1.615, 9.062, 9.734], [4.098, 6.416, 5.236], [2.829, 2.546, 10.49], [0.769, 2.7, 5.807], [8.148, 10.247, 13.0], [2.774, 8.664, 6.206], [2.64, 6.227, 7.369], [7.717, 1.39, 9.6], [5.498, 5.743, 5.868], [8.047, 6.035, 11.437], [1.29, 6.825, 5.28], [4.812, 10.078, 5.8], [4.051, 8.191, 10.167], [2.279, 4.053, 10.352], [1.169, 6.44, 13.538], [3.668, 0.15, 10.728], [6.309, 0.128, 5.994], [5.06, 5.32, 7.375], [5.376, 7.61, 12.604], [3.423, 6.323, 11.956], [3.366, 4.76, 9.349], [6.863, 2.955, 7.438], [2.055, 2.389, 6.763], [5.21, 1.889, 9.351], [9.1, 9.886, 14.212], [10.346, 6.828, 7.622], [1.585, 2.335, 8.321], [8.13, 5.674, 8.716], [7.747, 8.929, 12.177], [5.901, 0.187, 14.899], [4.887, 2.153, 12.02], [6.619, 6.899, 5.812], [9.077, 0.935, 10.326], [10.132, 2.138, 10.215], [6.978, 3.91, 10.352], [3.594, 10.123, 8.235], [2.75, 7.057, 5.975], [6.835, 0.607, 13.581], [5.788, 6.307, 10.36], [9.722, 10.094, 9.815], [6.418, 1.572, 5.235], [9.166, 7.465, 5.38], [5.65, 9.099, 14.685], [3.431, 10.082, 6.629], [10.021, 4.987, 5.87], [7.791, 7.989, 6.095], [2.642, 0.963, 6.265], [6.151, 4.342, 5.261], [6.517, 0.387, 7.579], [4.605, 7.069, 11.165], [8.656, 0.917, 11.931], [3.178, 9.497, 9.7], [4.184, 1.69, 10.63], [9.66, 3.036, 7.79], [7.222, 5.448, 10.133], [9.029, 7.041, 8.542], [10.364, 6.546, 6.01], [6.956, 3.012, 5.804], [6.589, 1.735, 8.465], [8.534, 3.008, 5.408], [9.867, 3.431, 6.216], [1.947, 4.399, 11.893], [4.585, 8.035, 14.076], [7.341, 9.453, 5.542], [6.121, 7.437, 23.759], [8.514, 9.186, 21.751], [3.314, 0.436, 23.706], [5.509, 3.791, 18.251], [5.792, 2.187, 21.948], [9.93, 0.433, 22.237], [6.121, 0.437, 23.759], [3.264, 9.188, 21.749], [0.76, 7.565, 17.69], [1.32, 2.313, 18.182], [4.4, 3.981, 19.977], [2.866, 2.341, 19.658], [3.377, 5.713, 16.166], [7.265, 9.186, 23.336], [4.45, 7.515, 20.064], [8.284, 2.18, 19.448], [4.679, 7.437, 22.232], [4.414, 5.933, 18.049], [3.168, 9.241, 19.632], [7.955, 6.733, 14.207], [4.522, 9.21, 17.925], [5.792, 5.686, 21.947], [3.263, 2.188, 21.75], [0.872, 0.433, 23.762], [3.263, 5.69, 21.75], [9.253, 1.265, 17.816], [8.562, 3.937, 23.711], [8.395, 5.746, 19.59], [2.017, 5.684, 23.337], [6.121, 3.938, 23.76], [0.542, 9.185, 21.949], [7.211, 0.428, 19.8], [7.266, 5.686, 23.337], [2.017, 2.184, 23.337], [9.976, 3.98, 16.683], [7.266, 2.185, 23.337], [0.871, 3.934, 23.765], [3.312, 3.936, 23.705], [3.137, 8.727, 14.005], [7.112, 7.386, 19.94], [8.513, 2.188, 21.753], [5.828, 7.494, 18.441], [4.57, 0.236, 20.067], [3.313, 7.437, 23.708], [9.929, 7.434, 22.237], [4.68, 3.937, 22.233], [6.78, 2.24, 18.031], [1.983, 0.518, 19.993], [4.297, 2.043, 18.234], [2.992, 5.732, 19.612], [0.541, 5.684, 21.95], [9.678, 3.832, 19.742], [9.894, 5.986, 18.185], [1.918, 7.414, 19.474], [0.541, 2.185, 21.952], [5.817, 0.428, 18.361], [7.148, 4.079, 19.591], [7.148, 6.001, 17.716], [0.873, 7.434, 23.762], [2.018, 9.183, 23.336], [9.929, 3.934, 22.238], [7.149, 9.072, 18.021], [8.562, 7.437, 23.712], [8.562, 0.435, 23.71], [1.887, 9.492, 18.042], [8.43, 9.098, 19.697], [4.681, 0.438, 22.234], [0.506, 0.464, 18.559], [5.792, 9.187, 21.946], [9.732, 0.438, 20.154], [8.513, 5.688, 21.752], [9.592, 7.458, 20.207], [7.398, 7.189, 12.665], [8.883, 9.968, 16.387], [3.053, 4.8, 14.249], [8.756, 5.794, 16.146], [0.859, 10.074, 15.736], [4.68, 6.817, 15.12], [9.891, 9.143, 18.217], [1.864, 5.335, 17.633], [0.245, 8.918, 12.011], [4.479, 0.945, 15.028], [9.941, 7.613, 16.033], [0.416, 4.095, 18.154], [1.854, 4.103, 19.872], [2.912, 9.741, 16.066], [0.83, 4.306, 9.626], [0.617, 8.457, 14.096], [4.638, 4.057, 16.36], [6.479, 3.673, 13.81], [4.579, 3.113, 14.333], [6.745, 0.349, 16.247], [6.982, 2.685, 12.085]]}, "structure_after_r2SCAN": {"cell_angstrom": [10.5, 10.5, 29.0], "elements": "Si Si O O Si O Si O O O O O Si O O O Si O O O O Si O O Si O O O O O Si O O O O O O Si O O Si O O O Si O O O O O O Si O Si O O O Si O Si Si O Si Si Si Si Si O Si O Si O O O O Hf O Hf O O Hf O O Hf Hf Hf O Hf Hf O Hf O O O O O O O O Hf Hf O O O Hf Hf O Hf O O O O O Hf O O Hf Hf O O O Hf O O O O O Hf O O O Hf Hf O O O O Hf Hf Hf O O O O Ti Sm O Sm O O O O O O O Ti O Sm O Sm O O Sm O Sm", "tags": "111011001010100101001111001110011000111011100111001000000111101000000110222122221111121121111222212122212212221121122211112111211122212211212121111111111111111111111", "positions_angstrom": [[0.195, 8.89, 10.289], [2.465, 5.662, 12.916], [9.711, 7.629, 9.89], [8.092, 8.083, 7.703], [0.269, 3.008, 8.964], [2.662, 7.711, 16.189], [3.524, 4.917, 7.728], [3.116, 3.634, 6.784], [1.697, 8.947, 9.63], [4.098, 6.416, 5.236], [2.879, 2.528, 10.5], [0.769, 2.7, 5.807], [8.398, 10.182, 12.82], [2.774, 8.664, 6.206], [2.64, 6.227, 7.369], [7.765, 1.363, 9.546], [5.498, 5.743, 5.868], [8.065, 5.747, 11.402], [1.29, 6.825, 5.28], [4.812, 10.078, 5.8], [4.166, 8.227, 10.092], [2.358, 4.041, 10.365], [1.223, 6.512, 13.366], [3.651, 0.139, 10.74], [6.309, 0.128, 5.994], [5.06, 5.32, 7.375], [5.608, 7.727, 12.442], [3.581, 6.416, 11.944], [3.411, 4.749, 9.341], [6.863, 2.955, 7.438], [2.055, 2.389, 6.763], [5.194, 1.82, 9.303], [9.373, 9.885, 14.024], [10.346, 6.828, 7.622], [1.585, 2.335, 8.321], [8.13, 5.674, 8.716], [7.943, 8.879, 12.0], [6.231, 0.32, 14.748], [5.043, 2.136, 11.943], [6.619, 6.899, 5.812], [9.18, 0.9, 10.161], [10.138, 2.186, 10.177], [6.821, 3.851, 10.104], [3.594, 10.123, 8.235], [2.75, 7.057, 5.975], [7.119, 0.607, 13.393], [5.869, 6.346, 10.275], [9.876, 10.126, 9.542], [6.418, 1.572, 5.235], [9.166, 7.465, 5.38], [5.891, 9.236, 14.614], [3.431, 10.082, 6.629], [10.021, 4.987, 5.87], [7.791, 7.989, 6.095], [2.642, 0.963, 6.265], [6.151, 4.342, 5.261], [6.517, 0.387, 7.579], [4.736, 7.137, 11.102], [8.884, 0.827, 11.761], [3.223, 9.488, 9.682], [4.235, 1.663, 10.625], [9.66, 3.036, 7.79], [7.193, 5.371, 10.048], [9.029, 7.041, 8.542], [10.364, 6.546, 6.01], [6.956, 3.012, 5.804], [6.589, 1.735, 8.465], [8.534, 3.008, 5.408], [9.867, 3.431, 6.216], [2.156, 4.429, 11.912], [4.884, 8.171, 13.907], [7.341, 9.453, 5.542], [6.784, 7.693, 23.553], [9.177, 9.442, 21.546], [3.977, 0.692, 23.5], [6.12, 4.06, 18.027], [6.455, 2.443, 21.742], [10.594, 0.689, 22.031], [6.784, 0.693, 23.553], [3.927, 9.444, 21.543], [1.214, 7.801, 17.641], [1.975, 2.55, 17.988], [5.041, 4.247, 19.754], [3.504, 2.564, 19.474], [3.81, 5.921, 16.071], [7.928, 9.442, 23.13], [5.082, 7.77, 19.879], [8.875, 2.43, 19.285], [5.342, 7.693, 22.026], [4.946, 6.23, 17.85], [3.748, 9.479, 19.447], [8.264, 6.855, 14.024], [5.061, 9.447, 17.757], [6.455, 5.942, 21.741], [3.926, 2.444, 21.544], [1.535, 0.689, 23.556], [3.926, 5.946, 21.544], [9.856, 1.607, 17.658], [9.225, 4.194, 23.505], [8.966, 5.963, 19.422], [2.68, 5.94, 23.131], [6.784, 4.194, 23.555], [1.205, 9.441, 21.743], [7.809, 0.672, 19.593], [7.929, 5.942, 23.131], [2.68, 2.44, 23.131], [10.651, 4.155, 16.484], [7.929, 2.442, 23.131], [1.534, 4.191, 23.559], [3.975, 4.192, 23.499], [3.433, 8.838, 13.786], [7.732, 7.616, 19.726], [9.176, 2.444, 21.547], [6.391, 7.734, 18.258], [5.158, 0.513, 19.873], [3.976, 7.693, 23.502], [10.592, 7.69, 22.031], [5.343, 4.194, 22.027], [7.375, 2.502, 17.834], [2.587, 0.763, 19.8], [4.907, 2.286, 18.024], [3.585, 5.95, 19.448], [1.204, 5.94, 21.744], [10.302, 4.054, 19.583], [10.419, 6.162, 18.001], [2.532, 7.65, 19.317], [1.204, 2.441, 21.746], [6.377, 0.699, 18.175], [7.766, 4.301, 19.44], [7.632, 6.135, 17.547], [1.536, 7.69, 23.556], [2.681, 9.439, 23.13], [10.592, 4.19, 22.032], [7.696, 9.317, 17.837], [9.225, 7.693, 23.506], [9.226, 0.691, 23.504], [2.399, 9.701, 17.909], [8.997, 9.343, 19.513], [5.344, 0.694, 22.028], [1.091, 0.735, 18.373], [6.454, 9.443, 21.74], [10.338, 0.704, 19.962], [9.176, 5.944, 21.546], [10.246, 7.718, 19.965], [7.609, 7.143, 12.501], [9.371, 10.295, 16.217], [3.187, 5.02, 14.251], [9.308, 5.928, 15.926], [1.229, 10.409, 15.63], [5.052, 6.922, 14.88], [10.428, 9.431, 18.054], [2.409, 5.548, 17.57], [0.32, 9.079, 11.845], [4.822, 1.092, 14.863], [10.382, 7.858, 15.931], [1.012, 4.277, 18.003], [2.486, 4.304, 19.752], [3.36, 9.968, 15.891], [0.889, 4.316, 9.67], [0.96, 8.645, 13.946], [5.058, 4.279, 16.214], [6.694, 3.792, 13.633], [4.739, 3.261, 14.164], [7.103, 0.579, 16.056], [7.246, 2.714, 11.924]]}, "notes_on_the_results": {"known_limit": "Where our DFT code holds a lanthanide's 4f shell in the core, it uses pslibrary's PAW files with an added f projector. That projector was set by agreement with VASP, so a repeat in VASP isn't wholly independent. "}, "run_times": ["melt and quench of 2 cells with the learned potential PET-MAD, 64 runs (165 atoms): 2,816 to 5,030 s each on 4 vCPUs (AMD EPYC, Intel Xeon).", "r²SCAN relaxation in our DFT code, 128 runs (165 atoms): 167 to 1,316 s each on 16 vCPUs (AMD EPYC, Intel Xeon).", "HSE06 single point in our DFT code, 4 runs (165 atoms): 504 to 948 s each on 16 vCPUs (AMD EPYC, Intel Xeon)."]}